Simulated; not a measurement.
{"formula": "Mg3Nb2O8", "space_group": "Cmce", "property": "surface energy and band edges", "of": {"face": "(0 0 1)", "termination": "half a plane of Mg2O2, with O at 0.19 Å, Nb at 1.17 Å, MgO4 at 2.18 Å, Nb at 3.19 Å, O at 4.17 Å and Mg2O2 at 4.32 Å beneath it as cut"}, "method": {"name": "r²SCAN on a slab, with HSE06 for the band edges that are marked so", "program": "dft", "known_error": "In our tests on ten faces, ionisation energies were on average 0.4 eV off in HSE06 and 0.8 in r²SCAN, and up to 1.1 and 1.7 too low (MgO), and seven faces' affinities 0.3 and 0.4 eV off on average, and up to 0.9 and 1.2; the surface energy is untested."}, "notes": ["The band edges are the crystal's own, and leave out the face's states in the gap.", "The cut leaves half of one plane on each side, and a face that ends in a whole plane can have very different values.", "The cut breaks 22.0 Mg–O (2.04 to 2.17 Å) bonds per nm², for the two new faces together.", "The slab is bare and stoichiometric. A learned potential (PET-OMat) chose its cut and starting positions, from which r²SCAN relaxed it, with its middle held. A reconstruction may have been missed.", "The remaining notes are on the crystal's structure and ground state.", "In a wide-gap oxide of Ti, V, Nb, Ta, Mo or W, the gap in r²SCAN is typically 0 to 15% below the measured edge of absorption, by our tests."], "structure": {"cell": {"a": 6.124, "b": 11.861, "c": 8.574}, "sites": [["Mg", "4a", 0, 0, 0], ["Mg", "8e", 0.25, 0.1305, 0.25], ["Nb", "8f", 0, 0.1246, 0.6176], ["O", "8f", 0, 0.0012, 0.2423], ["O", "8f", 0, 0.2434, 0.2322], ["O", "16g", 0.2418, 0.1162, 0.4917]], "relaxed_in": "r²SCAN", "starting_structure": "a guess, made by putting other elements into another crystal's structure, and relaxing or resizing it with learned potentials", "slab": {"atoms": 78, "thickness_A": 25.7, "surface_cell": {"a": 6.12, "b": 6.67, "gamma": 62.7}}}, "values": {"surface_energy_J_per_m2": 1.37, "ionisation_energy_eV": 6.76, "electron_affinity_eV": 1.76, "ionisation_energy_hse06_eV": 7.52, "electron_affinity_hse06_eV": 1.41, "gap_at_face_eV": 4.46, "filled_surface_states_above_valence_top_eV": 0.11, "empty_surface_states_below_conduction_bottom_eV": 0.42, "tensile_surface_stress_averaged_over_directions_N_per_m": 1.7, "outer_atoms_move_out_from_slab_middle_A": {"Mg": -0.2, "O": 0.06}}, "ground_state": {"method": "r²SCAN", "program": "dft", "energy_above_hull_meV_per_atom": 46, "magnetic_order": "none"}, "run_times": {"this_property": ["The learned potential PET-OMat, first guess at the structure, which DFT may not use (26 atoms): 8 s on 4 vCPUs (Intel Xeon).", "The learned potential PET-OMat, screening and relaxations of candidate slabs, 5 runs: from 1.9 min (at most 128 atoms, 1 face) to 14 min (at most 128 atoms, 12 faces) on 16 vCPUs, summing to 30 min.", "r²SCAN relaxation in a fixed cell, 8 runs (cell with vacuum): from 14 s (52 atoms, 6 k-points, 6 steps) to 39 s (78 atoms, 6 k-points, 6 steps) on 16 vCPUs, summing to 3.6 min.", "r²SCAN single point, 8 runs (cell with vacuum): from 12 s (52 atoms, 12 k-points) to 28 s (78 atoms, 12 k-points) on 16 vCPUs, summing to 2.5 min.", "r²SCAN single point, 7 runs: from 17 s (26 atoms, 36 k-points) to 68 s (52 atoms, 4 k-points, cell with vacuum) on 4 vCPUs, summing to 4.2 min.", "r²SCAN single point with band energies, 4 runs (78 atoms, cell with vacuum): from 27 s (12 k-points, bands at 16 k-points) to 57 s (9 k-points, bands at 16 k-points) on 16 vCPUs (AMD EPYC), summing to 3.0 min.", "r²SCAN single point with band energies, 2 runs (26 atoms, bands at 1 k-point): 12 s (3×3×3 k-mesh) and 15 s (32 k-points) on 4 vCPUs (Intel Xeon).", "HSE06 single point with band energies (26 atoms, 3×3×3 k-mesh, bands at 4 k-points): 16 s on 16 vCPUs (AMD EPYC).", "HSE06 single point, 4 runs (52 atoms, 4 k-points, cell with vacuum): 40 to 97 s each on 16 vCPUs, summing to 4.1 min.", "Together these used 12 vCPU-hours.", "These runs were for 4 cuts of its faces together."]}}